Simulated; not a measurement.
{"formula": "Ni3Ge", "space_group": "P6_3/mmc", "property": "electric field gradients and quadrupole couplings", "method": {"name": "r²SCAN", "program": "our DFT code", "known_error": "In our tests on 74 crystals, 83 quadrupole couplings of various elements lay typically 10% from the measured ones, and within 25% four times in five, though small ones can be far off."}, "notes": ["The gradients are for atoms at rest. Vzz is the tensor's principal value of largest size. A coupling is the size of eQVzz/h, for the isotope's tabulated quadrupole moment Q (Stone, IAEA, INDC(NDS)-0833, 2021).", "The gradient at Ni is less sure than the known error says. In our repeats of gradients over 0.3 × 10²¹ V/m² that passed our other checks, our DFT code's and VASP's sizes differed by over a quarter at 17 of 48 sites of Ni and 12 of 44 of Ir, against 4% of all others."], "caution": "Some of these results are doubtful; see the notes after them.", "values": {"sites": {"Ni": {"Vzz_1e21_V_per_m2": -1.57, "asymmetry": 0.6, "isotope": "61Ni", "quadrupole_coupling_size_MHz": 6.14, "highest_NQR_line_MHz": 3.25}, "Ge": {"Vzz_1e21_V_per_m2": -2.34, "asymmetry": 0.0, "Vzz_axis": "along c", "isotope": "73Ge", "quadrupole_coupling_size_MHz": 11.1, "highest_NQR_line_MHz": 1.85}}}, "structure": {"cell": {"a": 5.022, "c": 4.04}, "sites": [["Ni", "6h", 0.8339, 0.6678, 0.25], ["Ge", "2c", "1/3", "2/3", 0.25]], "relaxed_in": "r²SCAN", "starting_structure": "a calculated one from the Open Quantum Materials Database"}, "ground_state": {"method": "r²SCAN", "program": "our DFT code", "energy_above_hull_meV_per_atom": 34, "magnetic_order": "none"}, "notes_on_the_results": {"notes": ["By Löwdin's projections, Ge's p orbital along the axis of Vzz holds 1.11 electrons, and the two across it 1.05 each on average. These counts move charge from anions to cations, so they compare only between sites with like neighbours, and to about 0.03 electron. In our tests an imbalance of under 0.2 electron followed the gradient poorly.", "At Ni, a coarser mesh of k-points may change the gradient by up to a quarter, or by 0.04 × 10²¹ V/m² where it is small.", "The remaining notes are on the crystal's structure and ground state.", "The crystal lies 34 meV per atom above another structure of this formula, one from the Materials Project in space group Pm-3m."]}, "run_times": {"this_property": ["Our DFT code, r²SCAN single point with electric field gradients (8 atoms, 5,120 k-points): 13 s on 16 vCPUs (AMD EPYC).", "Our DFT code, r²SCAN single point with electric field gradients (8 atoms, 2,704 k-points): 28 s on 4 vCPUs (AMD EPYC).", "Our DFT code, r²SCAN single point (8 atoms, 1,200 k-points): 18 s on 4 vCPUs (AMD EPYC).", "Together these used 6.5 vCPU-minutes."]}}